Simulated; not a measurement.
{"formula": "C12H7F4I2NO", "space_group": "P-1", "property": "orbital make-up of the electronic states", "method": {"name": "r²SCAN+rVV10, with Löwdin's projections of the states", "program": "our DFT code", "known_error": "In our tests on 61 crystals, our DFT code and VASP agreed within 0.05 eV on a centre and 1 point on a share nine times in ten, but another choice of orbitals often changes a share by 10 to 60% of itself, and typically moves a centre by 0.1 eV, or by 0.3 for an early metal's d and 0.7 for a metal's p."}, "notes": ["Our DFT code projects the states on free atoms' orbitals, made orthogonal by Löwdin's method, and our own script averages over energy, so counts and shares are approximate.", "A shell's centre is the mean energy of the middle 80% of its filled states, over all its element's atoms, and its marks are the means around their 10% and 90% points. Its count includes its share of the bonds, so a formally empty shell has one too.", "Energies are from the valence-band top, and states are counted down to −12 eV. A shell may have gaps between its marks, so its centre is a mean and needn't be a level. Weight in a distant band can pull a mark far out, and the centre too.", "The shares of the highest filled and the lowest empty state are means over any states that are degenerate with them. Those within 0.3 eV can differ, since a flatter band nearby can outweigh that state.", "The rest of the states lies in shells that aren't named, such as most elements' outer s, or in no orbital, as between the atoms.", "These states are calculated without spin–orbit coupling, which would split I 5p.", "The remaining notes are on the crystal's structure and ground state.", "In a crystal of molecules, the gap in r²SCAN+rVV10 was typically 35 to 45% narrower than by G₀W₀ in our tests."], "caution": "Some of these results are doubtful; see the notes after them.", "structure": {"cell": {"a": 7.95, "b": 8.391, "c": 11.321, "alpha": 87, "beta": 78.78, "gamma": 66.72}, "sites": [["C", "2i", 0.0112, 0.3034, 0.086], ["C", "2i", 0.0194, 0.7823, 0.0042], ["C", "2i", 0.1222, 0.1294, 0.9012], ["C", "2i", 0.1234, 0.2615, 0.5265], ["C", "2i", 0.1901, 0.2998, 0.0807], ["C", "2i", 0.1654, 0.0336, 0.3735], ["C", "2i", 0.2021, 0.0781, 0.48], ["C", "2i", 0.238, 0.8636, 0.3325], ["C", "2i", 0.2987, 0.1249, 0.8962], ["C", "2i", 0.3167, 0.9422, 0.5412], ["C", "2i", 0.3309, 0.2099, 0.9855], ["C", "2i", 0.3859, 0.7731, 0.4989], ["H", "2i", -0.0112, 0.336, 0.501], ["H", "2i", 0.1064, 0.2679, 0.6243], ["H", "2i", 0.0771, 0.1323, 0.3215], ["H", "2i", 0.216, 0.3269, 0.4886], ["H", "2i", 0.2157, 0.8212, 0.2506], ["H", "2i", 0.3512, 0.9664, 0.6246], ["H", "2i", 0.4712, 0.661, 0.5432], ["O", "2i", 0.4092, 0.5728, 0.3587], ["N", "2i", 0.3451, 0.7351, 0.3959], ["I", "2i", 0.2244, 0.5697, 0.7804], ["I", "2i", 0.2636, 0.4278, 0.2037], ["F", "2i", 0.0885, 0.0487, 0.8155], ["F", "2i", 0.1867, 0.7842, 0.0033], ["F", "2i", 0.4359, 0.0425, 0.8049], ["F", "2i", 0.5032, 0.2047, 0.9744]], "relaxed_in": "r²SCAN+rVV10", "starting_structure": "a measured one from the Crystallography Open Database"}, "values": {"filled_shells": {"C 2p": {"electrons_per_atom": 2.6, "centre_eV": -5.22, "lower_mark_eV": -9.7, "upper_mark_eV": -1.1}, "H 1s": {"electrons_per_atom": 0.7, "centre_eV": -5.59, "lower_mark_eV": -9.6, "upper_mark_eV": -3.3}, "O 2p": {"electrons_per_atom": 4.6, "centre_eV": -2.44, "lower_mark_eV": -7.4, "upper_mark_eV": -0.1}, "N 2p": {"electrons_per_atom": 2.6, "centre_eV": -7.04, "lower_mark_eV": -11.7, "upper_mark_eV": -3.1}, "I 5p": {"electrons_per_atom": 4.8, "centre_eV": -1.46, "lower_mark_eV": -4.4, "upper_mark_eV": -0.2}, "F 2p": {"electrons_per_atom": 5.2, "centre_eV": -6.43, "lower_mark_eV": -9.5, "upper_mark_eV": -3.6}}, "shares_within_0.3_eV_of_the_valence_band_top_percent": {"I 5p": 35, "C 2p": 33, "O 2p": 22, "F 2p": 4, "N 2p": 3, "H 1s": 1, "the rest": 2}, "shares_within_0.3_eV_of_the_conduction_band_bottom_percent": {"C 2p": 45, "I 5p": 21, "N 2p": 12, "F 2p": 3, "O 2p": 2, "H 1s": 2, "the rest": 16}, "shares_of_the_highest_filled_state_percent": {"O 2p": 40, "C 2p": 29, "I 5p": 21, "N 2p": 5, "H 1s": 1, "F 2p": 1, "the rest": 2}, "shares_of_the_lowest_empty_state_percent": {"C 2p": 49, "N 2p": 16, "I 5p": 14, "H 1s": 4, "O 2p": 3, "F 2p": 2, "the rest": 13}}, "ground_state": {"method": "r²SCAN+rVV10", "program": "our DFT code", "energy_above_hull_meV_per_atom": 422, "magnetic_order": "none"}, "notes_on_the_results": {"notes": ["What a shell has below the lowest energy that is counted, as in the 2s bands of N, O and F, is left out, so its count can be short. That limit may run through a band here, so the marks and centres of N 2p may depend on it."]}, "run_times": {"this_property": ["Our DFT code, r²SCAN+rVV10 single point with density of states (54 atoms, 48 k-points, 320-point k-mesh for the density of states): 4.4 min on 16 vCPUs (Intel Xeon)."]}}